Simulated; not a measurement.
{"material": "amorphous Hf₆₁Zr₂₁La₁₈ oxide", "family": "amorphous high-κ oxides", "design": {"base": "Hf", "second": "Zr", "second_percent": 21, "third": "La", "third_percent": 18, "fourth": null, "fourth_percent": 0, "nitrogen": 0}, "nominal_atomic_percent": {"Hf": 20.96, "La": 6.19, "O": 65.64, "Zr": 7.22}, "method": "One cell of this glass, which learned potentials quenched from the melt and DFT then relaxed. One cell's values scatter about the glass's. Springs kept the hot anions from pairing. So fast a quench leaves more disorder than a real glass has, and the composition may really crystallise or unmix. VASP then calculated the cells in r²SCAN+rVV10 at one k-point, without spin. A cell counts as relaxed if no force is over 0.15 eV/Å. A learned potential proposes how the ions follow a strain or a field, and directions in which it slides are pinned. That can leave one cell's modulus a fifth too high. The moduli are Voigt's averages, an upper bound. Neighbours are counted within 1.32 times the cation's usual distance to its three nearest anions, and their means are over the cations. The mean bond length averages each kind of bond's median. The formation energy is from the elements' crystals and molecules, whose runs had their own cutoff and k-meshes, with no correction. The electrons' responses are plain r²SCAN's. The spectrum is of independent electrons on a finer mesh, with the empty bands raised by HSE06's shift. Tauc's line is fitted where α is 30,000 to 200,000 per cm, and no gap is given where it ends well below the cells' lowest transitions. The index is at 633 nm, from ε∞ in a finite field, with that spectrum's dispersion.", "check_against_measurements": {"summary": "Against measurements on dense films and bulk glasses of oxides and oxynitrides, this method's mean error, and its root-mean-square error in a change, were: density 1% low and 5% (45 cases); Young's modulus 18% low and 21% (29 cases); index 1% high and 3% (34 cases); dielectric constant κ 3% low and 37% (76 cases); Tauc gap 13% low and 23% (31 cases, and 1 with no value). Over amorphous materials of all sorts, they were 1% high and 2% for 50 bond lengths, and 1% high and 13% for 53 coordination numbers. No formation energy or thermal conductivity was compared.", "properties": {"density": {"bar": "met", "least_change_taken_as_resolved": "12%"}, "Young's modulus": {"bar": "missed, with an error in a change of 21% (23% among films), against a bar of 11% and 64% for predicting no change", "least_change_taken_as_resolved": "26%"}, "refractive index": {"bar": "missed, with an error in a change of 4.1% among films, against a bar of 3.5% and 19% for predicting no change", "least_change_taken_as_resolved": "7%"}, "dielectric constant κ": {"bar": "missed, with an error in a change of 37% (45% among films), against a bar of 15% and 90% for predicting no change", "least_change_taken_as_resolved": "57%"}, "Tauc gap": {"bar": "missed, with an error in a change of 23%, against a bar of 9% and 39% for predicting no change", "least_change_taken_as_resolved": "26%"}, "mean bond length": {"bar": "missed, with an error in a change of 2.7% among films, against a bar of 2% and 22% for predicting no change", "least_change_taken_as_resolved": "4%"}, "mean coordination number": {"bar": "missed, with an error in a change of 13% (15% among films), against a bar of 10% and 69% for predicting no change", "least_change_taken_as_resolved": "17%"}}}, "atoms_in_the_cell": {"Hf": 21, "La": 6, "O": 65, "Zr": 7}, "density_g_per_cm3": 8.062, "youngs_modulus_gpa": 129.039, "mean_coordination": 6.529, "mean_bond_length_angstrom": 2.198, "formation_energy_ev_per_atom": -3.739, "static_dielectric_constant": 22.758, "refractive_index": 2.107, "tauc_gap_ev": 5.373, "bulk_modulus_gpa": 113.808, "shear_modulus_gpa": 49.213, "electronic_dielectric_constant": 4.308, "hse06_gap_between_levels_at_gamma_ev": 5.098, "failures": [], "structure_from_the_learned_potential": {"cubic_cell_side_angstrom": 10.939, "positions_angstrom": {"Hf": [[7.218, 7.714, 9.64], [4.669, 7.74, 6.809], [5.996, 7.343, 3.627], [5.273, 3.94, 6.419], [4.607, 0.461, 5.466], [5.399, 5.548, 0.338], [7.359, 4.59, 3.244], [8.288, 9.676, 5.149], [10.558, 6.307, 9.415], [9.157, 2.579, 1.328], [3.116, 8.585, 3.282], [6.687, 1.353, 2.976], [1.777, 2.843, 5.628], [0.736, 0.077, 10.609], [3.038, 1.589, 8.515], [1.502, 3.184, 0.826], [1.884, 8.408, 8.317], [10.198, 10.908, 7.568], [1.715, 6.691, 1.011], [8.601, 10.179, 0.104], [9.462, 7.618, 2.339]], "La": [[8.18, 6.342, 6.392], [4.25, 9.391, 10.886], [8.582, 2.407, 5.694], [0.005, 0.377, 3.426], [3.47, 4.771, 3.388], [2.819, 5.006, 8.75]], "O": [[6.505, 7.453, 7.805], [3.86, 8.127, 8.63], [1.382, 3.388, 7.583], [0.614, 9.497, 7.114], [7.194, 4.115, 7.178], [2.503, 2.771, 10.018], [10.637, 6.671, 3.78], [1.542, 7.152, 9.9], [6.822, 2.992, 4.316], [5.625, 3.762, 10.27], [5.63, 5.555, 2.305], [3.396, 5.587, 0.221], [10.641, 6.975, 0.764], [1.953, 0.737, 1.161], [9.548, 1.938, 7.772], [8.235, 8.353, 0.676], [8.748, 1.545, 3.141], [6.175, 5.495, 4.837], [9.068, 7.503, 8.968], [5.158, 0.652, 1.431], [9.107, 4.416, 2.14], [5.867, 1.613, 6.654], [1.496, 4.673, 4.741], [8.11, 10.446, 7.215], [1.219, 9.089, 4.118], [10.779, 2.754, 4.971], [8.925, 3.24, 10.37], [10.896, 1.98, 10.841], [4.142, 3.207, 7.968], [10.347, 10.432, 1.122], [9.534, 4.767, 8.419], [6.778, 10.938, 4.502], [9.556, 8.178, 5.897], [2.962, 1.129, 6.512], [9.899, 10.342, 9.524], [4.516, 5.686, 7.127], [1.238, 4.855, 1.935], [9.842, 0.149, 5.517], [7.861, 6.681, 2.977], [0.56, 6.75, 7.673], [2.442, 8.651, 1.294], [8.91, 4.656, 4.729], [4.999, 8.512, 2.36], [4.863, 1.715, 3.843], [0.874, 1.019, 8.629], [5.117, 9.935, 6.824], [3.66, 10.429, 3.929], [7.047, 1.791, 9.195], [3.704, 3.527, 5.302], [2.517, 6.731, 2.911], [6.932, 8.167, 5.2], [2.004, 1.624, 3.979], [9.157, 9.331, 3.35], [5.489, 7.44, 10.743], [0.052, 2.665, 2.277], [4.644, 0.698, 9.488], [2.533, 7.87, 6.45], [7.247, 5.697, 10.182], [0.664, 4.584, 10.189], [3.306, 3.026, 1.782], [6.881, 3.07, 1.677], [6.872, 9.814, 9.762], [4.321, 7.571, 4.726], [2.195, 10.004, 9.642], [7.711, 0.894, 0.836]], "Zr": [[3.379, 1.142, 2.588], [7.585, 3.967, 9.161], [6.406, 0.16, 8.052], [10.774, 2.991, 8.98], [0.581, 7.866, 5.526], [5.923, 1.852, 10.86], [10.735, 4.462, 3.635]]}}, "structure_relaxed_by_dft": {"cubic_cell_side_angstrom": 10.884, "positions_angstrom": {"Hf": [[7.195, 7.656, 9.605], [4.698, 7.662, 6.714], [5.981, 7.35, 3.592], [5.304, 3.884, 6.294], [4.605, 0.436, 5.434], [5.388, 5.522, 0.36], [7.313, 4.574, 3.26], [8.223, 9.605, 5.152], [10.539, 6.276, 9.348], [9.12, 2.576, 1.328], [3.081, 8.554, 3.251], [6.639, 1.348, 2.962], [1.788, 2.836, 5.596], [0.733, 0.052, 10.563], [3.008, 1.561, 8.451], [1.516, 3.174, 0.818], [1.919, 8.369, 8.227], [10.136, 10.833, 7.548], [1.692, 6.666, 0.984], [8.541, 10.133, 0.136], [9.407, 7.585, 2.317]], "La": [[8.191, 6.29, 6.422], [4.25, 9.359, 10.82], [8.539, 2.374, 5.67], [10.882, 0.372, 3.426], [3.429, 4.851, 3.38], [2.907, 4.961, 8.709]], "O": [[6.482, 7.346, 7.783], [3.877, 8.035, 8.538], [1.419, 3.335, 7.562], [0.602, 9.435, 7.067], [7.177, 4.087, 7.152], [2.522, 2.732, 9.976], [10.554, 6.634, 3.751], [1.544, 7.147, 9.825], [6.727, 3.0, 4.36], [5.548, 3.778, 10.181], [5.596, 5.572, 2.323], [3.373, 5.569, 0.269], [10.567, 6.927, 0.709], [1.948, 0.727, 1.154], [9.459, 1.911, 7.778], [8.18, 8.292, 0.674], [8.686, 1.587, 3.155], [6.156, 5.477, 4.84], [9.029, 7.439, 8.869], [5.127, 0.63, 1.427], [9.053, 4.41, 2.134], [5.875, 1.604, 6.61], [1.47, 4.693, 4.761], [8.064, 10.347, 7.205], [1.172, 9.083, 4.069], [10.737, 2.735, 4.96], [8.917, 3.265, 10.339], [10.852, 1.95, 10.786], [4.14, 3.151, 7.874], [10.294, 10.36, 1.149], [9.51, 4.738, 8.356], [6.723, 10.876, 4.481], [9.503, 8.128, 5.838], [2.95, 1.111, 6.455], [9.838, 10.275, 9.503], [4.503, 5.632, 7.043], [1.23, 4.835, 1.93], [9.759, 0.142, 5.501], [7.826, 6.652, 2.99], [0.596, 6.712, 7.583], [2.428, 8.624, 1.265], [8.865, 4.623, 4.72], [4.977, 8.52, 2.331], [4.838, 1.7, 3.831], [0.861, 1.001, 8.581], [5.104, 9.88, 6.81], [3.617, 10.376, 3.928], [7.013, 1.798, 9.191], [3.689, 3.516, 5.22], [2.328, 6.753, 2.94], [6.799, 8.144, 5.253], [1.981, 1.617, 3.955], [9.029, 9.286, 3.319], [5.45, 7.395, 10.672], [0.058, 2.656, 2.264], [4.634, 0.69, 9.437], [2.557, 7.879, 6.337], [7.239, 5.657, 10.187], [0.695, 4.564, 10.141], [3.322, 3.037, 1.782], [6.798, 3.092, 1.682], [6.84, 9.758, 9.733], [4.259, 7.424, 4.612], [2.219, 9.977, 9.545], [7.66, 0.912, 0.864]], "Zr": [[3.359, 1.154, 2.577], [7.55, 3.931, 9.124], [6.37, 0.163, 8.032], [10.738, 2.975, 8.93], [0.596, 7.795, 5.465], [5.84, 1.876, 10.82], [10.678, 4.439, 3.624]]}}, "run_times": ["melt and quench on the learned potential PET-MAD-S 1.6 (with VASP's single points, to correct its pressure), 6 runs (96 to 102 atoms): 8,803 to 19,166 s each on 4 vCPUs (AMD EPYC).", "r²SCAN+rVV10 relaxation in VASP, 6 runs (96 to 102 atoms): 482 to 1,611 s each on 16 vCPUs (AMD EPYC, Intel Xeon).", "r²SCAN response to a field in VASP, 4 runs (99 to 102 atoms): 1,453 to 4,541 s each on 16 vCPUs (AMD EPYC, Intel Xeon).", "r²SCAN+rVV10 force constants in VASP, 4 runs (99 to 102 atoms): 675 to 1,550 s each on 16 vCPUs (AMD EPYC, Intel Xeon).", "r²SCAN+rVV10 elastic constants in VASP, 6 runs (96 to 102 atoms): 1,428 to 2,042 s each on 16 vCPUs (AMD EPYC, Intel Xeon).", "HSE06 levels in VASP, 4 runs (99 to 102 atoms): 237 to 501 s each on 16 vCPUs (AMD EPYC, Intel Xeon).", "r²SCAN optical spectrum in VASP, 4 runs (99 to 102 atoms): 727 to 1,481 s each on 16 vCPUs (AMD EPYC)."]}